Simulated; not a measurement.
{"formula": "CsEuZnO3", "space_group": "Cmcm", "property": "electric field gradients and quadrupole couplings", "method": {"name": "r²SCAN", "program": "dft", "known_error": "In our tests on 74 crystals, none a known magnet or with a U, 83 quadrupole couplings lay typically 10% from the measured ones, but small ones can be far off, and in four salts with nearly degenerate d orbitals Fe's Mössbauer splittings were mostly 1.6 to 3 times too large."}, "notes": ["The gradients are for atoms at rest. Vzz is the tensor's principal value of largest size. A coupling is the size of eQVzz/h, for the isotope's tabulated quadrupole moment Q (Stone, IAEA, INDC(NDS)-0833, 2021). A site's number counts its element's sites in the structure's order.", "Spin–orbit coupling is left out, which can move the gradients at and beside Eu. In our tests it moved some heavy elements' by next to nothing, and Bi's in Bi₂Se₃ by over half.", "The gradients are those of the magnetic state, whose order, uneven filling of the orbitals or slight distortion can give a site a gradient or an asymmetry that the structure's symmetry forbids. Where it makes a site's atoms differ, the largest is given. An NQR line leaves out the hyperfine field of that order, which would split it.", "The remaining notes are on the crystal's structure and ground state.", "r²SCAN puts Eu's filled 4f levels too high, which narrows the gap of a compound of divalent Eu or closes it, and its volume can be 5% too small. It also binds trivalent Eu too weakly, by about 0.6 eV for each Eu atom beyond its usual error, in our test against measurement.", "Beside the open 4f shell of trivalent Ce, Eu or Yb, the gap in r²SCAN usually opens at the 4f levels, and was 4 to 8 times too narrow in our tests on five oxides.", "r²SCAN can choose the wrong magnetic order, or give one to a crystal that really has none."], "caution": "The crystal's structure or ground state is in some doubt; see the notes after the results.", "values": {"sites": {"Cs": {"Vzz_1e21_V_per_m2": 7.6, "asymmetry": 0.65, "isotope": "133Cs", "quadrupole_coupling_size_MHz": 0.63, "highest_NQR_line_MHz": 0.129}, "Eu": {"Vzz_1e21_V_per_m2": null}, "Zn": {"Vzz_1e21_V_per_m2": -8.31, "asymmetry": 0.64, "Vzz_axis": "along c", "isotope": "67Zn", "quadrupole_coupling_size_MHz": 24.5, "highest_NQR_line_MHz": 6.89}, "O1": {"Vzz_1e21_V_per_m2": 5.44, "asymmetry": 0.62, "isotope": "17O", "quadrupole_coupling_size_MHz": 3.37, "highest_NQR_line_MHz": 0.949}, "O2": {"Vzz_1e21_V_per_m2": 5.16, "asymmetry": 0.32, "isotope": "17O", "quadrupole_coupling_size_MHz": 3.19, "highest_NQR_line_MHz": 0.939}}}, "structure": {"cell": {"a": 3.621, "b": 13.175, "c": 9.45}, "sites": [["Cs", "4c", 0, 0.2684, 0.25], ["Eu", "4a", 0, 0, 0], ["Zn", "4c", 0, 0.5429, 0.25], ["O", "4c", 0, 0.9652, 0.25], ["O", "8f", 0, 0.3982, 0.5648]], "relaxed_in": "r²SCAN", "starting_structure": "a calculated one, made by putting other elements into a structure from the Materials Project or the Crystallography Open Database and relaxing it with the learned potential PET-OMat"}, "ground_state": {"method": "r²SCAN", "program": "dft", "energy_above_hull_meV_per_atom": 17, "magnetic_order": "ferromagnetic", "kind_of_order_is_decided_in_this_method": false}, "notes_on_the_results": {"notes": ["In 10²¹ V/m², Vzz comes out as +18.4 (asymmetry 0.39) at Eu. That isn't given as a value, since the f shell isn't half full, and this calculation can't be relied on for which of its orbitals are filled.", "The remaining notes are on the crystal's structure and ground state.", "Its Eu has a moment of about 6 μB, which marks it as trivalent, or nearly so. The real trivalent ion has no moment in its ground state, since its orbital moment, which is left out here, cancels its spin. r²SCAN also puts its one empty majority-spin 4f level at or just above the Fermi level, which closes any real gap or makes it far too narrow.", "The magnetic order is undecided, since the lowest states are too close to rank with confidence."]}, "run_times": {"this_property": ["r²SCAN single point with electric field gradients (12 atoms, 160 k-points, spin-polarised): 2.5 min on 4 vCPUs (Intel Xeon)."]}}